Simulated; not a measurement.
{"formula": "PuReB2", "space_group": "Pnma", "property": "electric field gradients and quadrupole couplings", "method": {"name": "r²SCAN", "program": "dft", "known_error": "In our tests on 74 crystals, none a known magnet or with a U, 83 quadrupole couplings lay typically 10% from the measured ones, but small ones can be far off, and in four salts with nearly degenerate d orbitals Fe's Mössbauer splittings were mostly 1.6 to 3 times too large."}, "notes": ["The gradients are for atoms at rest. Vzz is the tensor's principal value of largest size. A coupling is the size of eQVzz/h, for the isotope's tabulated quadrupole moment Q (Stone, IAEA, INDC(NDS)-0833, 2021). The gradients are calculated with harder PAW data than usual, which can change the gradients at elements other than Re by about a tenth.", "Spin–orbit coupling is left out, which can move the gradients at and beside Pu and Re. In our tests it moved some heavy elements' by next to nothing, and Bi's in Bi₂Se₃ by over half.", "The remaining notes are on the crystal's structure and ground state.", "A partly filled 5f shell has several states in r²SCAN, and a calculation can end in one that is up to 0.1 eV per atom above the lowest, with another gap and another ranking of the magnetic orders. In our tests, r²SCAN's volumes for metals with moments on plutonium ran from 6% too small to 10% too large.", "The ground state's moments on plutonium are the spins alone, without the orbital moments that spin–orbit coupling brings. The real moments on plutonium, and their order, may be quite different, and in many such metals they vanish.", "DFT can miss strong correlation in the 5f bands of plutonium, so the real states at the Fermi level may be quite different.", "r²SCAN can give a metal moments that are too large, or that the real one lacks, and can choose the wrong order."], "caution": "Some of these results are doubtful; see the notes after them.", "structure": {"cell": {"a": 5.897, "b": 5.326, "c": 6.475}, "sites": [["Pu", "4c", 0.0058, 0.25, 0.157], ["Re", "4c", 0.1816, 0.25, 0.6897], ["B", "8d", 0.1302, 0.5787, 0.4635]], "relaxed_in": "r²SCAN", "starting_structure": "a calculated one from the Materials Project"}, "values": {"sites": {"Pu": {"Vzz_1e21_V_per_m2": null}, "Re": {"Vzz_1e21_V_per_m2": 23.6, "asymmetry": 0.11, "Vzz_axis": "at 69° to its shortest bond (to B)", "isotope": "187Re", "quadrupole_coupling_size_MHz": 1107, "highest_NQR_line_MHz": 331}, "B": {"Vzz_1e21_V_per_m2": 0.4, "asymmetry": 0.7, "isotope": "11B", "quadrupole_coupling_size_MHz": 0.396, "highest_NQR_line_MHz": 0.213}}}, "ground_state": {"method": "r²SCAN", "program": "dft", "energy_above_hull_meV_per_atom": 31, "magnetic_order": "antiferromagnetic"}, "notes_on_the_results": {"notes": ["In 10²¹ V/m², Vzz comes out as +20.6 (asymmetry 0.99) at Pu. That isn't given as a value, since the f shell may be partly filled, and this calculation can't be relied on for which of its orbitals are filled.", "Among the atoms of Re, Vzz lies along 2 different directions.", "By Löwdin's projections, Re's d orbitals hold 5.75 electrons, and dxy + dx²−y² − (dxz + dyz)/2 − dz² is −0.18, with z along the axis of Vzz. These counts move charge from anions to cations, so they compare only between sites with like neighbours, and to about 0.03 electron. A positive imbalance makes Vzz more positive, but uneven p orbitals, which aren't counted, often outweigh it.", "At B, a coarser mesh of k-points may change the gradient by up to a quarter, or by 0.04 × 10²¹ V/m² where it is small.", "The gradients are those of the magnetic state, whose order, uneven filling of the orbitals or slight distortion can give a site a gradient or an asymmetry that the structure's symmetry forbids. Where it makes a site's atoms differ, the largest is given. Vzz runs from +0.38 to +0.40 at B. An NQR line leaves out the hyperfine field of that order, which would split it.", "Where the asymmetry is near 1, Vzz's sign and axis say little.", "The remaining notes are on the crystal's structure and ground state.", "In its magnetic order, a distortion strains the crystal by up to 0.3% and shifts atoms by up to 0.02 Å, which is averaged out in the structure that is given."]}, "run_times": {"this_property": ["r²SCAN single point with electric field gradients, 2 runs (32 atoms, spin-polarised, 800 eV cutoff): 31 min (128 k-points) and 49 min (250 k-points) on 32 vCPUs (Intel Xeon).", "r²SCAN single point (32 atoms, 224 k-points, spin-polarised): 4.0 min on 16 vCPUs (AMD EPYC).", "Together these used 43 vCPU-hours."]}}